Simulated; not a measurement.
{"formula": "ZrOS", "space_group": "P4/nmm", "property": "spin–orbit splittings at the band edges", "method": {"name": "r²SCAN with spin–orbit coupling", "program": "dft", "known_error": "In our tests on 11 semiconductors with no atom heavier than tellurium, r²SCAN's split-off energies were typically 5% under the measured ones (in Carrier and Wei, arXiv:cond-mat/0403409), while its gaps are usually too narrow, and its spin splittings have had only one test against measurement (Sakano et al., arXiv:1205.3005)."}, "notes": ["The bands, and so the gap, were made self-consistent with spin–orbit coupling, with no atom moved.", "The crystal has an inversion, which with time reversal keeps every level twofold, so no band's spins are split.", "The remaining notes are on the crystal's structure and ground state.", "A real form can lie above another if it is made at high pressure or temperature. DFT can also misrank two forms, as r²SCAN puts rutile above anatase, and hcp Co above bcc.", "The gap in r²SCAN is typically 20 to 30% too narrow, by our tests."], "caution": "The crystal's structure or ground state is in some doubt; see the notes after the results.", "values": {"r²SCAN_gap_without_the_coupling_eV": 1.19, "r²SCAN_gap_with_the_coupling_eV": 1.14, "valence_top_at": "Γ", "conduction_bottom_at": "Γ", "valence_spin_splitting_meV": 0, "valence_spin_splitting_coefficient_α_eV_Å": 0, "conduction_spin_splitting_meV": 0, "conduction_spin_splitting_coefficient_α_eV_Å": 0}, "structure": {"origin_choice": 2, "cell": {"a": 3.601, "c": 6.377}, "sites": [["Zr", "2c", 0.25, 0.25, 0.1958], ["O", "2a", 0.75, 0.25, 0], ["S", "2c", 0.25, 0.25, 0.6288]], "relaxed_in": "r²SCAN", "starting_structure": "a calculated one from the Materials Project"}, "ground_state": {"method": "r²SCAN", "program": "dft", "energy_above_hull_meV_per_atom": 29, "magnetic_order": "none"}, "notes_on_the_results": {"notes": ["Without the coupling, neither edge is a threefold level that lies clear of the other bands, so no split-off energy is given.", "The remaining notes are on the crystal's structure and ground state.", "The crystal lies 29 meV per atom above another structure of this formula, a measured one (COD 9009070) in space group P2_13."]}, "run_times": {"this_property": ["r²SCAN+SOC single point with band energies (6 atoms, 100 k-points, with a search for the band edges over many further k-points): 5 s on 16 vCPUs (AMD EPYC)."]}}